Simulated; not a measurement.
{"formula": "NaTiSbO5", "space_group": "C2/c", "property": "refractive index and optical absorption", "method": {"name": "r²SCAN by independent particles, moved to HSE06's gap, without excitons, local fields, phonons or spin–orbit coupling", "program": "dft", "known_error": "In our tests on 54 crystals with direct gaps over 1.2 eV, it missed the refractive index measured below the gap by 3% on average, while Abbe numbers were about a quarter too high, and absorption near the edge was often only half the measured."}, "notes": ["If p, d or f levels of Sb form a band edge, spin–orbit coupling mixes them, which can brighten a weak or forbidden transition, though not one that parity forbids, and can shrink the spread between polarisations.", "The onsets share the error of HSE06's gap. In our tests on 35 oxides of early transition metals to which it gave over 4 eV, HSE06's gap was always wider than the measured one, mostly an edge of absorption, by 1.0 eV on average.", "Coordinates of k are in the reciprocal axes of the conventional cell.", "The remaining notes are on the crystal's structure and ground state.", "In a wide-gap oxide of Ti, V, Nb, Ta, Mo or W, the gap in r²SCAN is typically 0 to 15% below the measured edge of absorption, by our tests."], "structure": {"cell": {"a": 6.829, "b": 9.169, "c": 7.288, "beta": 113.37}, "sites": [["Na", "4e", 0, 0.3285, 0.25], ["Ti", "4e", 0, 0.6827, 0.25], ["Sb", "4a", 0, 0, 0], ["O", "4e", 0, 0.0772, 0.25], ["O", "8f", 0.1041, 0.1965, 0.6131], ["O", "8f", 0.1996, 0.4378, 0.9206]], "relaxed_in": "r²SCAN", "starting_structure": "a calculated one from the Alexandria database"}, "values": {"refractive_index_at_long_wavelengths": 1.85, "electronic_permittivity": 3.42, "refractive_index_at_589_nm": 1.88, "refractive_index_at_589_nm_by_polarisation": {"at 19° from a": 1.85, "at 42° from c": 1.88, "along b": 1.92}, "birefringence_at_long_wavelengths": 0.07, "birefringence_at_589_nm": 0.075, "abbe_number": 36, "onset_of_direct_absorption_at_1_per_μm_eV": 5.16, "onset_above_band_gap_eV": 0.64, "onset_of_direct_absorption_at_10_per_μm_eV": 5.7, "direct_absorption_at_589_nm_per_μm": 0, "efficiency_of_an_ideal_solar_cell_0.5_μm_thick_by_direct_absorption_percent": 0.0}, "ground_state": {"method": "r²SCAN", "program": "dft", "energy_above_hull_meV_per_atom": 25, "magnetic_order": "none"}, "notes_on_the_results": {"notes": ["Every transition is moved up by 1.21 eV, which makes the least direct gap 4.55 eV, as in HSE06. The band gap in HSE06 is 4.52 eV, and without phonons nothing is absorbed between the two.", "The transition across r²SCAN's least direct gap, at the zone-boundary point k = (0, 1, 0), is forbidden or nearly so: its Kane energy 2|p|²/m is under 0.01 eV. The first transition at that point whose mean Kane energy is 1 eV or more lies 2.29 eV higher.", "Direct absorption that is under 1 per μm, but can still matter in a thick piece, begins at the least direct gap of 4.55 eV.", "Some polarisation reaches 1 per μm at 5.08 eV, and at 5.32 eV all of them do, a spread of 0.24 eV. The first polarisation lies nearly perpendicular to the ab plane and the last along b, 90° apart.", "Up to 12 eV, the mean ε₂, smoothed by 0.1 eV, has peaks of 3.9 at 6.8 eV, 4.8 at 8.4 eV and 4.8 at 9.5 eV."]}, "run_times": {"this_property": ["HSE06 single point with band energies (16 atoms, 24 k-points, bands at 3 k-points): 20 s on 16 vCPUs (Intel Xeon).", "r²SCAN single point with independent-particle optics (16 atoms, 84 k-points, 123 bands, k·p interpolation between the k-points): 2.2 min on 4 vCPUs (Intel Xeon).", "r²SCAN single point with independent-particle optics (16 atoms, 84 k-points, 1 k-point for the optics, 35 empty bands): 26 s on 4 vCPUs (Intel Xeon).", "Together these used 16 vCPU-minutes."]}}